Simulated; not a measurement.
{"formula": "BaMn2As2", "space_group": "I4/mmm", "property": "sound speeds, the Debye temperature, and rough estimates of the thermal conductivity", "method": {"name": "Christoffel's equation for sound, starting from the crystal as relaxed in vdW-DF2", "program": "VASP 6.6.1", "run_in": "vdW-DF2", "by_quantity": ["Debye temperature, longitudinal speed of sound, transverse speed of sound: vdW-DF2, from the elastic constants"], "in_general": "The elastic constants, from strained cells in the ground state's own method, give the speeds and the Debye temperature. Cahill's model gives the conductivity of a glass, and Slack's formula a rough one for the crystal, with no scattering calculated and the anharmonicity guessed from Poisson's ratio. In our test on 51 measured crystals, with r²SCAN's elastic constants, Slack's was typically off by a factor of 2.6, either way. The ground state's own program gives the stresses. Our own scripts fit the elastic constants to them, and apply the published formulas."}, "values": {"longitudinal_sound_speed_of_a_polycrystal_in_km/s": 3.69, "shear_sound_speed_of_a_polycrystal_in_km/s": 2.04, "Debye_mean_of_the_sound_speeds_in_km/s": 2.25, "highest_sound_speed_in_any_direction_in_km/s": 4.15, "lowest_sound_speed_in_any_direction_in_km/s": 1.77, "acoustic_impedance_of_a_polycrystal_in_MRayl": 19.8, "Debye_temperature_from_the_elastic_constants_in_K": 230, "least_lattice_thermal_conductivity_at_300_K_by_Cahill's_model_in_W/(m_K)": 0.49, "lattice_thermal_conductivity_at_300_K_by_Slack's_formula_in_W/(m_K)": 3.7}, "structure": {"cell": {"a": 4.208, "c": 13.882}, "sites": [["Ba", "2a", 0, 0, 0], ["Mn", "4d", 0, 0.5, 0.25], ["As", "4e", 0, 0, 0.3574]], "relaxed_in": "vdW-DF2", "starting_structure": "a calculated one from the Materials Project"}, "notes_on_the_results": {"notes": ["Sound, from the elastic constants by VASP's vdW-DF2: in a polycrystal 3.69 km/s lengthwise and 2.04 in shear, from a bulk modulus of 43.1 GPa, a shear modulus of 22.4 GPa and a density of 5.36 g/cm³. Its acoustic impedance is 19.8 MRayl.", "The three waves' speeds in km/s are 4.15, 2.01 and 1.77 along a; 3.61, 1.77 and 1.77 along c. Over all directions they range from 1.77 to 4.15.", "Debye temperature: 230 K, from a mean speed of 2.25 km/s, which is over the single crystal's directions and weights the slowest waves most.", "Cahill's model gives 0.49 W/(m K) at 300 K for the conductivity that its lattice would have as a glass, which is roughly the least that it could have.", "Slack's formula gives 3.7 W/(m K) at 300 K, for 5 atoms in the primitive cell and a Grüneisen parameter of 1.65, which is only guessed from Poisson's ratio, 0.28. No scattering of phonons was calculated."]}, "run_times": {"this_calculation": ["The learned potential PET-OMat, finite-difference Hessian to precondition DFT's relaxation, 5 runs (5 atoms): 8 to 10 s each on 4 vCPUs (Intel Xeon), summing to 48 s.", "VASP, vdW-DF2 relaxation in a fixed cell for the elastic constants, 5 runs (5 atoms, 16×16×16 k-mesh, spin-polarised): from 19 min (3 steps) to 3.0 h (5 steps) on 16 vCPUs (Intel Xeon), summing to 7.4 h.", "Together these used 118 vCPU-hours."]}}